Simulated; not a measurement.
{"step": "Al(CH3)Br2* → Al(CH3)Br* + Br*", "face": "Al₃Ti(110)", "about": "Part of a network of reactions for the thermal atomic layer deposition of Al3Ti on itself. The slab was cut from the crystal at rev-vdW-DF2's lattice (a = 3.833, c = 8.610 Å), and is 8.1 Å thick, with its lowest 57% of atoms held and Al outermost. In rev-vdW-DF2 it had the lowest surface energy of 23 endings of 9 low-index faces that aren't polar, each in its smallest cell, at chemical potentials midway between those of the film's equilibria with its two neighbouring solids. In rev-vdW-DF2's tests of this slab with Cl, CO and an adatom, a finer k-mesh than the energies' moved an energy of adsorption by up to 0.03 eV (1.9%), a wider cell (where the site was the same) by 0.007 eV (0.5%), and more held layers by 0.07 eV (4.5%), where the percentages are of those energies' mean size.", "method": "Plane-wave PAW DFT in our DFT code. rev-vdW-DF2 made the structures and vibrations, from starts that learned potentials proposed, and r²SCAN+rVV10, optB88-vdW and RPBE are single points on those structures. optB88-vdW is close kin to rev-vdW-DF2, so their agreement shows little, and RPBE has no dispersion, so it binds large fragments too weakly. A star marks what is adsorbed. Each fragment is alone in its cell on a clean face, where a film that grows is crowded and rough. Energies are electronic, with no zero-point energy unless they say so. The slab is Al66Ti18, with its lowest 48 atoms held, in a cell of 1.40 nm² by 25 Å, with a dipole correction. Its k-mesh is 2×2 shifted for structures and 3×3 shifted for energies, which are extrapolated from a Gaussian smearing of 0.2 eV. Each energy had a search for lower electronic states. rev-vdW-DF2's also tested for a magnet, and the other methods have spin only where it found one. Wavenumbers are with the slab held still, so by the reduced mass the stretch of a bond to one of its atoms is too low, by up to about half where that atom is much the lighter. Reactants and products are each at their lowest found, and apart, from runs that aren't among those timed here. Free molecules and solids were relaxed in rev-vdW-DF2 too, in cells and meshes of their own, and each method has one cutoff for them and the slab. Atoms count as bonded within 1.22 times the sum of their covalent radii plus 0.1 Å, and hollows of different stacking aren't told apart.", "search": "The learned potential PET-MAD began 18 scans and 40 guesses with the bonds half made, and refined the lowest, which it also tried at 24 other places. Another learned potential climbed from 32 copies of the lowest tops. DFT tried 2 of the lowest paths, and a lower one may exist. Moves between sites and conformers are taken to be faster than the step. One calculator jumped between all these structures, which is the likely cause of any warning on its trajectory's energy.", "known_errors": ["Against 15 barriers of small molecules on Ru, Rh, Ir and NiAl, derived from measurements (three are those of functionals that match molecular beams, one of them RPBE), the mean absolute error was 0.41 eV (46% of the mean size) in rev-vdW-DF2, 0.50 (55%) in r²SCAN+rVV10, 0.35 (39%) in optB88-vdW and 0.16 (18%) in RPBE. On average rev-vdW-DF2 put the 7 from the gas 0.56 eV (77%) too low, the 5 splittings on the surface 0.29 eV (31%) too low and the 3 recombinations 0.28 eV (22%) too high. In rev-vdW-DF2, 29 differences between them of over 0.2 eV (0.87 on average) were 58% off, and 86% had the right sign. So rev-vdW-DF2 missed our pass mark (0.2 eV and 25%, with differences under 50% off and 85% right in sign). RPBE met it. Trends between faces are barely tested. No measured case had a halogen, a precursor or a large ligand, or was on Mo or a silicide.", "In all 26 whole reactions that were checked against tabulated enthalpies (of metal halides, carbonyls and RuO₄), all four methods put the way from the gaseous precursor to the film too far uphill, by a mean 1.6 to 1.9 eV a molecule (47% to 57% of the mean size). Their spread doesn't show this error, and how it's shared among the steps is unknown.", "A random 162 steps were searched again on PET-MAD alone, about three times as hard and from another seed. In rev-vdW-DF2 its top was over 0.1 eV lower (about 14% of a typical barrier) in 24, and that much higher in 11. Only 10 of the lower ones were converged saddles that lead to the products, and those were at most 0.5 eV lower.", "As a test of the program alone, VASP made r²SCAN+rVV10 single points on the same structures for 1099 steps of smaller fragments without spin. Its barriers differed from our DFT code's by a mean 0.004 eV (0.6% of their mean size), and by at most 0.03."], "outcome": "The top is a saddle that was converged on DFT's forces, with a negative curvature along its mode. DFT relaxations from its two sides gave the structures before and after it. Those could stop at 0.05 eV/Å, so either may be a shelf and no true minimum.", "top_above_the_reactants_eV": {"rev-vdW-DF2": 0.13, "r²SCAN+rVV10": 0.15, "optB88-vdW": 0.13, "RPBE": 0.13, "range": "0.02 eV, 15% of their mean size (0.02 eV without RPBE)"}, "top_above_the_free_molecule_eV": {"rev-vdW-DF2": -1.74, "r²SCAN+rVV10": -1.81, "optB88-vdW": -1.72, "RPBE": -0.86, "range": "0.95 eV, 62% of their mean size (0.09 eV without RPBE)", "signs": "agree"}, "reaction_energy_eV": {"rev-vdW-DF2": 0.13, "r²SCAN+rVV10": 0.13, "optB88-vdW": 0.14, "RPBE": 0.05, "range": "0.09 eV, 80% of their mean size (0.01 eV without RPBE)", "signs": "agree"}, "rates": {"about": "By transition-state theory, at kT/h over the highest in free energy of the top and the two sides, with no tunnelling, diffusion or count of equivalent paths. Where two fragments meet, a constant is per site, and is to be multiplied by both coverages. The adsorbate's atoms vibrate harmonically on a rigid slab, with imaginary modes and those under 50 cm⁻¹ raised to that, which understates the entropy of what is loosely bound.", "°C": [200, 300, 400], "forward": {"rev-vdW-DF2_zero_point_change_to_the_top_eV": -0.01, "rev-vdW-DF2_prefactor_over_the_top_at_300_°C_per_s": "3.2e+12", "log10_rate_constant_per_s": {"rev-vdW-DF2": [11.2, 11.4, 11.6], "r²SCAN+rVV10": [11.0, 11.3, 11.5], "optB88-vdW": [11.1, 11.4, 11.6], "RPBE": [11.2, 11.4, 11.6], "range": [0.2, 0.1, 0.1], "range_without_RPBE": [0.2, 0.1, 0.1]}}, "backward": {"rev-vdW-DF2_zero_point_change_to_the_top_eV": 0.0, "rev-vdW-DF2_prefactor_over_the_top_at_300_°C_per_s": "1.8e+12", "log10_rate_constant_per_s": {"rev-vdW-DF2": [12.3, 12.3, 12.3], "r²SCAN+rVV10": [12.1, 12.2, 12.2], "optB88-vdW": [12.4, 12.3, 12.3], "RPBE": [11.4, 11.6, 11.7], "range": [1.0, 0.7, 0.6], "range_without_RPBE": [0.3, 0.1, 0.1]}}, "from_the_gas": {"about": "Of an ideal gas that is trapped at every collision, and then either leaves or takes this step, on 15 sites a nm².", "collisions_per_site_and_s_at_10_Pa": [5700.0, 5200.0, 4800.0], "log10_chance_per_collision": {"rev-vdW-DF2": [0.0, 0.0, 0.0], "r²SCAN+rVV10": [0.0, 0.0, 0.0], "optB88-vdW": [0.0, 0.0, 0.0], "RPBE": [0.0, 0.0, 0.0], "range": [0.0, 0.0, 0.0], "range_without_RPBE": [0.0, 0.0, 0.0]}}}, "in_rev-vdW-DF2": {"apart": {"Al(CH3)Br2*": "Al to 4 Al and 1 Ti; Br to 1 Al (×2)", "Al(CH3)Br*": "Al to 4 Al and 1 Ti; Br to 1 Al", "Br*": "Br to 2 Al"}, "along_the_path": {"before": {"eV_against_the_top_on_the_structures_mesh": -0.12, "parting_Al1–Br3_Å": 2.62, "bonded": "Al to 4 Al and 1 Ti; Br to 1 Al (×2)"}, "top": {"eV_against_the_top_on_the_structures_mesh": 0.0, "parting_Al1–Br3_Å": 3.27, "bonded": "Al to 4 Al and 1 Ti; Br to 1 Al (×2)"}, "after": {"eV_against_the_top_on_the_structures_mesh": -0.04, "parting_Al1–Br3_Å": 3.76, "bonded": "Al to 4 Al and 1 Ti; Br to 1 Al; Br to 2 Al"}}, "at_the_top": {"bonds_to_the_slab_Å": {"Al1–Ti(s)": [2.7], "Al1–Al(s)": [2.89, 2.96, 2.97, 2.98], "Br2–Al(s)": [2.51], "Br3–Al(s)": [2.46]}, "own_bonds_Å": {"Al1–Br2": 2.59, "Al1–C4": 1.98, "C4–H5": 1.1, "C4–H6": 1.1, "C4–H7": 1.1}, "bader_charge_e": -1.2, "bader_charges_e": {"Al1": 1.07, "Br2": -0.81, "Br3": -0.76, "C4": -0.72, "H5": 0.01, "H6": -0.01, "H7": 0.0}, "work_function_eV": {"clean": 4.3, "with_it": 4.64}, "d_band_centre_of_the_bonded_atoms_when_clean_eV": 1.23, "largest_move_of_a_slab_atom_Å": 0.11, "wavenumbers_cm-1": "42i 16 39 41 60 100 115 136 141 155 193 228 599 631 650 1168 1387 1394 2920 2993 3012", "structure_Å": "Al1 0.00 0.00 1.44; Br2 1.48 1.80 2.58; Br3 2.34 -2.09 2.37; C4 -1.10 -0.58 2.98; H5 -0.82 -0.03 3.89; H6 -2.16 -0.40 2.78; H7 -0.97 -1.66 3.18; Ti(s) 0.12 -0.04 -1.25; Al(s) 1.53 2.14 0.09; Al(s) -1.27 -2.23 -0.06; Al(s) -1.26 2.12 -0.06; Al(s) 1.48 -2.20 0.07"}}, "notes": ["No barrier was sought between the gas and its adsorbed state."], "run_times": ["a search for a fragment's poses with the learned potential PET-MAD (91 atoms): 446 s on 16 vCPUs (AMD EPYC).", "a search for a step's saddles with the learned potential PET-MAD (91 atoms): 688 s on 16 vCPUs (AMD EPYC).", "rev-vdW-DF2 search for a saddle and its ends in our DFT code, with the learned potential PET-MAD choosing the steps (91 atoms): 700 s on 16 vCPUs (Intel Xeon).", "rev-vdW-DF2 relaxation of a slab in our DFT code (84 atoms): 22 s on 16 vCPUs (AMD EPYC).", "rev-vdW-DF2 single point on a slab in our DFT code, with a search for lower electronic states, 3 runs (84 to 91 atoms): 16 to 228 s each on 16 vCPUs (AMD EPYC).", "r²SCAN+rVV10 single point on a slab in our DFT code, with a search for lower electronic states, 2 runs (84 to 91 atoms): 87 to 101 s each on 16 vCPUs (AMD EPYC).", "optB88-vdW single point on a slab in our DFT code, with a search for lower electronic states, 2 runs (84 to 91 atoms): 23 to 45 s each on 16 vCPUs (AMD EPYC).", "RPBE single point on a slab in our DFT code, with a search for lower electronic states, 2 runs (84 to 91 atoms): 21 to 30 s each on 16 vCPUs (AMD EPYC).", "searches for saddles and their ends with a learned potential, and not DFT (91 atoms): 8 s on one shared H100.", "rev-vdW-DF2 force constants of an adsorbate by finite differences in our DFT code, 2 runs (91 atoms): 263 to 1,134 s each on 16 vCPUs (AMD EPYC, Intel Xeon)."]}